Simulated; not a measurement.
{"film": "amorphous Hf₂Si₂O₅N₂", "guest": "Zr", "charge": "+4", "method": "Plane-wave PAW DFT in our DFT code, at Γ, in fixed periodic cells with one added atom of the guest. Many starts were proposed by a learned potential, and r²SCAN found every structure here, with a cutoff of 330 eV, coarse grids and a held total spin. Energies are single points at those structures, with a free spin and the program's search for lower electronic states, in r²SCAN, r²SCAN+rVV10 and PBEsol at 570 eV, and in HSE06 and DD-PBE0 at 510 eV. (The cutoffs are smooth, and the program's warnings quote their upper ends, 10% higher.) Another method may prefer another site, spin or path than r²SCAN's. DD-PBE0 is PBE0 with 1/ε∞ of exact exchange, here 0.27. A full shell with a wide gap was tested for a magnetic state only in r²SCAN. There is no spin–orbit coupling, and no thermal or zero-point term. A cell's highest filled and lowest empty Kohn–Sham levels are given where they lie at the guest, shifted for its images, which can put them outside the gap.", "cells": "The film is modelled by 6 periodic cells, with no surface, which were chosen from 12 for a low energy, a wide gap and few dangling bonds. First the learned potential PET-MAD-S 1.6 quenched them from the melt at a median rate of about 70 K/ps, with springs to keep hot anions from pairing. r²SCAN, in an earlier build of our DFT code, then aged each by keeping whichever of over 100 local disturbances lowered it, and r²SCAN+rVV10 relaxed it to zero stress. This record uses 2 of them.", "check_against_measurements": "This film and charge haven't been checked. In the method's main check, which it missed, singly charged ions' barriers in SiO₂ and As₂Se₃ were about a quarter too low. Six looser comparisons were from 56% too low to 31% too high, and four disputed or doubtful measurements were missed by factors of 2 to 9.", "known_errors": "Cells' barriers scatter by a median 21% of their mean. A missed chain leaves a barrier too high, and a missed site too low. Searched twice as hard from another seed, 11 barriers under 2.8 eV moved by a mean of 7% (37% at worst). Higher ones are usually too high: 11 moved by a mean of 12% (39% at worst), mostly downwards. The RPA, at r²SCAN's structures, differed from 113 full shells' barriers by a mean of 4%, and VASP's r²SCAN from 14 barriers by 1%. In cells four times as large, 9 barriers at charge +1 moved by a mean of 1.4%, and 3 other saddles weren't found again. Real films have rarer and deeper traps, and other defects, than a few small cells do.", "film_alone": {"atoms_in_a_cell": {"Hf": 20, "N": 20, "O": 50, "Si": 20}, "density_g_per_cm3": 6.31, "r²SCAN_permittivity_at_Γ_as_a_median_of_three_cells": {"static": 11.9, "optical": 3.76}, "gap_at_Γ_eV": {"r²SCAN": 3.48, "r²SCAN+rVV10": 3.44, "PBEsol": 3.03, "HSE06": 4.38, "DD-PBE0": 5.3}}, "definitions": "A cell's barrier is the highest top on the lowest chain of hops found that takes the guest from its lowest site to a site at least 10 Å away, and counts from the lowest site. The search, in r²SCAN, pulled the guest from the low sites in many directions, ran elastic bands between some of them, converged the saddles that mattered, and relaxed to both sides of each. The other methods were run only at the first site and r²SCAN's one or two highest tops, so they can miss their own highest. It's that atom's own barrier, with no field and no other defect. The charge is the whole cell's, and the barrier has no correction for its images. The film's strain energy is that of its atoms as they stand, with the guest taken away, over the untouched film. Its lasting change compares the last site with the first, each emptied and relaxed. Two of the film's atoms count as bonded up to 0.33 Å over their covalent radii's sum, unless both are Si, Ge, B or P and they share two or more N, O or C neighbours. A bond is listed as broken or made only if their distance also changes by over 0.5 Å, and a metal's contacts with metals, Si or Ge aren't listed.", "this_charge's_mean_energy_over_the_stablest_at_mid-gap_eV": {"r²SCAN": 0.0, "HSE06": 0.0}, "mean_barrier_eV": {"r²SCAN": 5.62, "r²SCAN+rVV10": 5.62, "PBEsol": 5.16, "HSE06": 5.52, "DD-PBE0": 5.56}, "methods_spread_percent_of_r²SCAN's": 8, "methods_agree_on_the_cells'_order": true, "rates": {"about": "log₁₀ of the rate a second of such a move, from each method's mean barrier, with an assumed prefactor of 10¹³ a second, no field, and the film and the charge unchanged. An error of 0.2 eV is 1.5 powers of ten at 400 °C.", "100 °C": {"r²SCAN": -62.9, "r²SCAN+rVV10": -62.9, "PBEsol": -56.7, "HSE06": -61.6, "DD-PBE0": -62.1, "r²SCAN's_slowest_and_fastest_cells": [-65.4, -60.3]}, "400 °C": {"r²SCAN": -29.1, "r²SCAN+rVV10": -29.1, "PBEsol": -25.6, "HSE06": -28.3, "DD-PBE0": -28.6, "r²SCAN's_slowest_and_fastest_cells": [-30.5, -27.7]}}, "by_cell": {"cell 1": {"search": "17 paths that a learned potential proposed, 659 pulls (73 of them drawing together atoms of the film that had lost a bond) and 21 bands met 296 sites and 91 converged saddles, in 27,414 force calls, of which the last 7,310 gained little or nothing. It had gone on from a lower site that was found after it first ended.", "barrier_eV": {"r²SCAN": 5.43, "r²SCAN+rVV10": 5.45, "PBEsol": 5.08, "HSE06": 5.35, "DD-PBE0": 5.39}, "r²SCAN": {"lowest_site": {"film's_bonds_changed": {"broken": {"Hf–O": 6, "Hf–N": 2, "Si–N": 1, "Si–O": 2}, "made": {"Hf–N": 2, "Hf–O": 5, "Si–N": 1, "Si–O": 2}}, "neighbours_Å": "O 1.99, N 2.07, O 2.09, O 2.14, N 2.21, N 2.98", "guest's_Bader_charge_e": 2.63, "cell's_moment_μB": 0, "film's_strain_energy_eV": 7.2, "atoms_within_3.6_Å_of_the_guest_xyz": "O 0.89 1.78 -0.08; N -0.86 -0.18 -1.87; O -1.45 0.26 1.48; O 2.04 -0.36 -0.54; N 0.19 -1.86 1.16; N 1.62 0.08 2.51; O -2.54 -1.92 -0.01; Si 0.99 -1.52 2.66; Hf 3.01 1.44 0.03; Hf -2.08 -1.67 2.10; O -0.03 2.40 2.41; Hf -2.58 -1.23 -1.84; Si -0.25 0.09 -3.43; Si 3.02 -1.61 -0.90; Si -0.18 -3.50 0.75"}, "highest_top": {"distance_from_the_lowest_site_Å": 5.3, "film's_bonds_changed_since_then": {"broken": {"Hf–N": 3, "Hf–O": 13, "Si–N": 1, "Si–O": 2}, "made": {"Hf–O": 10, "Hf–N": 3, "Si–N": 1, "Si–O": 2}}, "neighbours_Å": "O 1.96, O 2.12, N 2.15, O 2.24, O 2.27, O 2.76", "guest's_Bader_charge_e": 2.59, "cell's_moment_μB": 0, "lowest_empty_level": {"over_the_film's_valence_edge_eV": 1.8, "share_on_the_guest": 0.46}, "film's_strain_energy_eV": 9.89, "atoms_within_3.6_Å_of_the_guest_xyz": "O 1.61 -0.07 1.11; O -0.93 -1.00 1.62; N -0.32 2.08 0.46; O -1.27 -1.37 -1.24; O 1.67 1.15 -1.02; O -0.75 0.85 -2.52; Hf 1.97 1.98 0.81; O 0.80 -1.17 -2.83; Hf -1.07 2.55 -1.68; Si -0.63 -2.03 -2.65; Si -2.97 -1.58 -1.15; Hf 0.15 -2.47 2.61"}, "hops": [{"top_eV": 3.31, "neighbours_at_the_top_Å": "O 1.98, O 2.12, N 2.12, O 2.12, O 2.60, N 2.64, O 2.69", "next_site_eV": 1.15, "neighbours_there_Å": "O 2.09, O 2.10, O 2.10, N 2.11, O 2.34, N 2.42, O 2.83", "guest_moves_Å": 2.3, "film's_largest_move_Å": 2.6, "lesser_sites_passed": 2}, {"top_eV": 5.16, "neighbours_at_the_top_Å": "O 2.01, O 2.02, O 2.17, O 2.29, O 2.40, O 2.83, O 2.85, N 3.02", "next_site_eV": 3.81, "neighbours_there_Å": "O 2.01, O 2.08, O 2.16, O 2.22, N 2.22, O 2.27", "guest_moves_Å": 4.2, "film's_largest_move_Å": 1.6, "lesser_sites_passed": 9}, {"top_eV": 5.43, "neighbours_at_the_top_Å": "O 1.96, O 2.12, N 2.15, O 2.24, O 2.27, O 2.76", "next_site_eV": 4.21, "neighbours_there_Å": "O 1.99, O 2.03, N 2.14, O 2.24, O 2.28, O 2.74", "guest_moves_Å": 0.4, "film's_largest_move_Å": 2.2}, {"top_eV": 5.04, "neighbours_at_the_top_Å": "O 1.91, O 1.99, O 2.18, O 2.44, N 2.70, O 2.91", "next_site_eV": 2.37, "neighbours_there_Å": "O 2.01, O 2.01, O 2.13, O 2.17, N 2.23, O 2.49", "guest_moves_Å": 2.9, "film's_largest_move_Å": 1.2, "lesser_sites_passed": 3}, {"top_eV": 4.4, "neighbours_at_the_top_Å": "O 2.00, O 2.03, O 2.13, O 2.14, N 2.33, O 2.42", "next_site_eV": 2.59, "neighbours_there_Å": "O 1.98, O 2.04, O 2.08, N 2.09, O 2.23, O 2.58", "guest_moves_Å": 3.3, "film's_largest_move_Å": 3.0, "lesser_sites_passed": 3}, {"top_eV": 4.4, "neighbours_at_the_top_Å": "O 1.90, O 1.95, O 2.00, O 2.23, O 2.77, O 2.86", "next_site_eV": 3.92, "neighbours_there_Å": "O 2.02, N 2.13, N 2.13, O 2.16, O 2.21, O 2.29, O 2.60, O 2.70", "guest_moves_Å": 3.4, "film's_largest_move_Å": 1.9, "lesser_sites_passed": 4}], "film's_bonds_changed_at_the_end": {"broken": {"Hf–N": 3, "Hf–O": 7, "Si–N": 1, "Si–O": 3}, "made": {"Hf–O": 8, "Hf–N": 3, "Si–N": 1, "Si–O": 2}}, "lasting_change_in_the_film_eV": -1.63}}, "cell 2": {"search": "5 paths that a learned potential proposed, 217 pulls (41 of them drawing together atoms of the film that had lost a bond) and 14 bands met 141 sites and 22 converged saddles, in 12,110 force calls, of which the last 7,352 gained little or nothing.", "barrier_eV": {"r²SCAN": 5.8, "r²SCAN+rVV10": 5.79, "PBEsol": 5.24, "HSE06": 5.7, "DD-PBE0": 5.74}, "r²SCAN": {"lowest_site": {"film's_bonds_changed": {"broken": {"Hf–O": 14, "Si–N": 1, "Si–O": 2}, "made": {"Hf–O": 8, "Hf–N": 1, "Si–O": 4}}, "neighbours_Å": "O 1.89, O 2.07, O 2.11, O 2.20, O 2.21, O 2.26", "guest's_Bader_charge_e": 2.72, "cell's_moment_μB": 0, "film's_strain_energy_eV": 9.51, "atoms_within_3.6_Å_of_the_guest_xyz": "O -0.67 0.70 -1.62; O 0.72 1.85 0.58; O 1.60 -0.90 -1.04; O -0.27 -0.29 2.17; O -2.07 0.38 0.70; O -1.15 -1.95 0.06; O 2.21 -1.47 1.63; Si -0.39 -3.11 -0.81; Hf -2.09 -1.67 1.90; Si -3.16 0.97 -0.34; Si 2.20 2.46 0.40; Si -1.84 0.61 -2.77; Si 1.50 -1.76 -2.50; N 0.03 -2.58 -2.32; O 0.93 -3.44 0.09"}, "highest_top": {"distance_from_the_lowest_site_Å": 1.8, "film's_bonds_changed_since_then": {"broken": {"Hf–O": 4, "Si–O": 1}, "made": {"Hf–O": 6}}, "neighbours_Å": "O 1.92, O 2.12, O 2.12, N 2.21, N 2.29, O 2.42, N 2.73", "guest's_Bader_charge_e": 2.55, "cell's_moment_μB": 0, "lowest_empty_level": {"over_the_film's_valence_edge_eV": 1.83, "share_on_the_guest": 0.47}, "film's_strain_energy_eV": 11.44, "atoms_within_3.6_Å_of_the_guest_xyz": "O 0.47 1.76 -0.61; O -0.91 0.98 1.65; O -0.30 -1.63 1.32; N 1.10 -1.70 -0.88; N -1.94 0.98 -0.71; O 2.39 0.10 0.38; Si -0.70 1.67 -1.78; N -0.28 0.28 -2.70; Si 0.78 -2.58 0.55; Si -2.04 1.84 0.83; Si 2.62 -0.84 -1.02; Hf -1.10 -0.82 3.10; O 1.02 0.48 3.35; O 2.38 -0.35 -2.61"}, "hops": [{"top_eV": 3.69, "top_is": "the highest point of a pull or a band, as no saddle converged", "neighbours_at_the_top_Å": "O 1.90, N 2.08, O 2.12, O 2.17, O 2.20, O 2.62", "next_site_eV": 0.16, "neighbours_there_Å": "O 1.89, O 2.07, O 2.10, O 2.19, O 2.19, O 2.29", "guest_moves_Å": 0.0, "film's_largest_move_Å": 0.7, "lesser_sites_passed": 1}, {"top_eV": 5.8, "neighbours_at_the_top_Å": "O 1.92, O 2.12, O 2.12, N 2.21, N 2.29, O 2.42, N 2.73", "next_site_eV": 4.54, "neighbours_there_Å": "O 2.06, N 2.19, O 2.20, N 2.28, N 2.28, O 2.33, N 2.56, O 2.77", "guest_moves_Å": 3.2, "film's_largest_move_Å": 3.7, "lesser_sites_passed": 2}, {"top_eV": 5.34, "neighbours_at_the_top_Å": "O 2.06, N 2.19, O 2.21, N 2.27, N 2.30, O 2.36, O 2.62, N 2.62", "next_site_eV": 2.5, "neighbours_there_Å": "O 1.98, O 2.02, O 2.12, N 2.18, N 2.40, O 2.48, N 2.73", "guest_moves_Å": 1.2, "film's_largest_move_Å": 2.8, "lesser_sites_passed": 3}, {"top_eV": 4.34, "neighbours_at_the_top_Å": "O 2.00, O 2.05, O 2.06, N 2.17, O 2.53, O 2.64, N 2.78", "next_site_eV": 0.96, "neighbours_there_Å": "O 2.04, O 2.11, O 2.11, O 2.18, O 2.21, N 2.30, O 2.32", "guest_moves_Å": 3.1, "film's_largest_move_Å": 0.7}, {"top_eV": 2.63, "neighbours_at_the_top_Å": "O 1.91, O 2.05, O 2.12, N 2.14, O 2.47, O 2.81, N 2.87", "next_site_eV": 1.08, "neighbours_there_Å": "O 1.94, N 2.04, O 2.12, N 2.19, O 2.21", "guest_moves_Å": 2.4, "film's_largest_move_Å": 1.9, "lesser_sites_passed": 2}, {"top_eV": 2.53, "neighbours_at_the_top_Å": "O 1.94, O 1.94, O 2.09, O 2.11, N 2.33, O 2.54", "next_site_eV": 0.84, "neighbours_there_Å": "O 2.05, O 2.06, O 2.18, O 2.22, O 2.22, O 2.26, O 2.43, O 2.46", "guest_moves_Å": 3.9, "film's_largest_move_Å": 2.4, "lesser_sites_passed": 4}], "film's_bonds_changed_at_the_end": {"broken": {"Hf–O": 10, "Hf–N": 1, "Si–O": 4}, "made": {"Hf–O": 14, "Si–N": 1, "Si–O": 2}}, "lasting_change_in_the_film_eV": -2.68}}}, "doubts": ["Some of these results are doubtful; see the notes after them."], "notes_on_the_results": {"doubts": ["In the single step over the highest top in cell 1, one of the film's atoms moves 2.2 Å, and the guest only 0.4 Å. That may be what frees the guest, or a lower chain may avoid it."]}, "run_times": ["further relaxations at one charge, in r²SCAN at the searches' cutoff, in our DFT code, 2 runs (111 atoms): 88 to 109 s each on one H100.", "a stretch of the search for hops, in r²SCAN at the searches' cutoff, in our DFT code, 6 runs (111 atoms): 400 to 1,446 s each on one H100.", "searches for saddles and their ends with a learned potential, and not DFT, 6 runs (111 atoms): 410 to 856 s each on one shared H100.", "saddles from proposed paths, in r²SCAN at the searches' cutoff, in our DFT code, 3 runs (111 atoms): 134 to 318 s each on one H100.", "bands that could complete a lower chain, in r²SCAN at the searches' cutoff, in our DFT code, 3 runs (111 atoms): 51 to 52 s each on one H100.", "relaxations of the film with the guest taken out, in r²SCAN at the searches' cutoff, in our DFT code, 3 runs (110 atoms): 272 to 997 s each on 4 vCPUs (AMD EPYC 9755).", "single points in r²SCAN, with the search for lower states, in our DFT code, 9 runs (110 to 111 atoms): 248 to 965 s each on 8 vCPUs (AMD EPYC 9755).", "single points in r²SCAN, then r²SCAN+rVV10, then PBEsol, with the search for lower states, in our DFT code, 4 runs (111 atoms): 272 to 296 s each on 8 vCPUs (AMD EPYC 9755, AMD EPYC 9845).", "single points in HSE06, then DD-PBE0, with the search for lower states, in our DFT code, 4 runs (111 atoms): 17 to 18 s each on one H100."]}